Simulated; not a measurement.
{"formula": "ZrTiCu", "space_group": "I4mm", "property": "plasma frequency and Fermi velocity", "method": {"name": "r²SCAN", "program": "The DFT code and BoltzTraP2 26.3.1", "known_error": "In our tests on 28 metals, its plasma frequencies missed the measured ones by 13% in the median and were mostly too high, most of all in the magnets Fe and FeSn, at 1.7 and 2.6 times the measured."}, "notes": ["BoltzTraP2 interpolated the bands from 335 irreducible k-points. The sums over the Fermi surface are at 300 K, without spin–orbit coupling. The plasma frequency is Drude's, unscreened. All electrons are taken to have one mean free path λ, which isn't calculated. Correlations that make electrons heavier are left out."], "caution": "The crystal's structure or ground state is in some doubt; see the notes after the results.", "structure": {"cell": {"a": 3.075, "c": 10.921}, "sites": [["Zr", "2a", 0, 0, 0], ["Ti", "2a", 0, 0, 0.3135], ["Cu", "2a", 0, 0, 0.6794]], "relaxed_in": "r²SCAN", "starting_structure": "a calculated one from the Materials Project"}, "values": {"plasma_frequency_eV": 3.37, "rms_fermi_velocity_1e5_m_per_s": 3.93, "resistivity_times_mean_free_path_1e-16_ohm_m2": 17.7, "lowest_plasma_frequency_eV": 2.78, "highest_plasma_frequency_eV": 3.63, "resistivity_times_mean_free_path_along_best_axis_1e-16_ohm_m2": 15.2, "resistivity_times_mean_free_path_along_worst_axis_1e-16_ohm_m2": 26.9}, "ground_state": {"method": "r²SCAN", "program": "dft", "energy_above_hull_meV_per_atom": 16, "magnetic_order": "none"}, "notes_on_the_results": {"notes": ["The plasma frequency is 3.63 eV in the ab plane and 2.78 along c, with a root mean square of 3.37. On their own k-mesh, these sums have 0.48 states per eV and atom at the Fermi level.", "The resistivity times λ is 15.2 × 10⁻¹⁶ Ω m² in the ab plane and 26.9 along c, with a harmonic mean of 17.7.", "The remaining notes are on the crystal's structure and ground state.", "Another structure of this formula, one from OQMD in space group P4/nmm, lies 7 meV per atom below the crystal."]}, "run_times": {"this_property": ["r²SCAN single point with band energies, 3 runs (3 atoms, 972 k-points): from 11 s (bands at 161 k-points) to 16 s (bands at 335 k-points) on 4 vCPUs (Intel Xeon), summing to 39 s.", "BoltzTraP2, band interpolation and Boltzmann transport, 2 runs (3 atoms, 3 bands): 3 s (161 irreducible k-points) and 4 s (335 irreducible k-points) on 4 vCPUs (AMD EPYC).", "Together these used 3.1 vCPU-minutes."]}}